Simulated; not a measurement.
{"material": "amorphous Zr₆₈P₁₈Cu₁₄", "nominal_atomic_percent": {"Cu": 14.0, "P": 18.0, "Zr": 68.0}, "how_its_cells_were_made": "The learned potential PET-MAD-S 1.6 cooled 6 melts of about 100 atoms (starting temperature 2300 to 2600 K) at 25 to 29 K/ps, with its pressure corrected to DFT's, to 45% of their starting temperature, and then to 300 K in a few ps. VASP, in r²SCAN at one k-point, without spin, then relaxed each glass's atoms and volume at 0 K. So fast a quench leaves more disorder than a real glass has, and the composition may really crystallise or unmix.", "cell": "Number 6 of 6. One cell's values scatter about the glass's.", "atoms_in_the_cell": {"Cu": 14, "P": 18, "Zr": 68}, "structure": {"method": "A learned potential's quench, relaxed in r²SCAN by VASP.", "cubic_cell_side_angstrom": 12.521, "positions_angstrom": {"Cu": [[11.16, 0.34, 5.39], [6.14, 1.43, 9.85], [9.13, 11.66, 12.2], [8.39, 3.55, 1.39], [1.91, 9.45, 9.07], [10.67, 8.42, 2.34], [7.57, 0.59, 7.89], [8.39, 7.36, 2.57], [5.24, 1.19, 7.51], [9.96, 0.81, 8.03], [9.66, 6.37, 4.38], [6.08, 3.05, 2.07], [9.34, 5.57, 11.25], [9.86, 7.43, 0.27]], "P": [[8.37, 0.53, 4.0], [5.24, 5.2, 11.63], [5.89, 8.28, 2.14], [3.47, 1.05, 4.43], [0.34, 4.31, 11.88], [9.54, 6.71, 9.09], [2.13, 5.62, 2.44], [3.09, 5.12, 7.63], [3.7, 11.0, 8.07], [5.23, 4.54, 4.49], [5.91, 8.4, 9.57], [12.37, 12.12, 3.24], [6.67, 9.6, 5.73], [3.56, 0.03, 12.23], [12.1, 4.79, 7.85], [1.71, 8.74, 4.0], [10.31, 9.69, 7.06], [1.15, 0.92, 9.23]], "Zr": [[8.3, 8.62, 10.8], [10.54, 3.2, 12.18], [9.92, 11.24, 2.91], [5.61, 5.53, 6.96], [0.07, 6.71, 0.77], [10.21, 5.31, 2.06], [8.58, 5.54, 6.78], [9.87, 3.86, 9.07], [2.68, 5.24, 12.27], [3.69, 0.63, 9.67], [1.26, 6.96, 7.89], [1.51, 3.7, 9.34], [11.37, 0.65, 10.38], [2.87, 8.0, 1.73], [9.24, 8.86, 4.71], [11.07, 9.82, 12.07], [12.11, 11.55, 7.88], [10.43, 2.02, 2.99], [2.04, 9.65, 6.44], [6.26, 11.97, 11.85], [3.71, 6.74, 9.68], [3.32, 3.28, 2.99], [12.15, 2.17, 7.37], [6.3, 10.99, 8.76], [8.1, 9.56, 1.04], [4.93, 0.39, 2.2], [4.31, 10.42, 1.21], [0.84, 1.74, 4.47], [4.02, 10.15, 10.66], [1.54, 8.32, 11.44], [1.18, 11.4, 11.28], [1.45, 1.94, 11.79], [2.22, 0.33, 6.85], [1.16, 4.51, 5.73], [4.9, 5.66, 2.0], [12.01, 10.07, 5.06], [3.7, 3.01, 6.27], [1.94, 0.64, 1.78], [4.88, 11.67, 5.74], [4.42, 2.62, 0.0], [6.58, 7.13, 4.57], [6.22, 1.8, 4.7], [3.18, 6.35, 4.97], [11.09, 7.08, 6.81], [6.88, 10.86, 3.39], [4.38, 9.03, 4.27], [0.33, 3.72, 2.08], [4.59, 3.74, 9.45], [10.99, 4.14, 5.12], [8.62, 11.5, 6.13], [12.52, 6.85, 3.83], [5.3, 7.86, 12.12], [7.97, 0.94, 1.4], [4.66, 8.63, 7.29], [11.5, 8.85, 9.28], [8.01, 8.46, 7.73], [7.45, 6.05, 0.51], [2.45, 11.23, 3.79], [7.26, 3.34, 11.41], [11.54, 0.25, 0.72], [7.09, 3.18, 7.94], [8.69, 1.16, 10.51], [11.91, 6.1, 10.27], [7.89, 4.3, 3.99], [9.14, 2.23, 6.0], [0.41, 9.89, 1.79], [9.32, 10.98, 9.34], [7.01, 5.93, 9.67]]}}, "density": {"method": "The volume that VASP's r²SCAN gave after the learned potential's quench.", "known_error": "Against 31 measured amorphous metals it was 3% high on average, and its root-mean-square error in a change was 9%.", "g_per_cm3": 6.47}, "resistivity": {"method": "Calculated by the Kubo–Greenwood formula, in r²SCAN without spin, by our plane-wave PAW DFT code, at 500 eV on a shifted 3×3×3 mesh. The formula's delta function is broadened to a half-width of 0.1 eV at 1/e of its height. The conductivity is averaged over the axes. The structure is VASP's relaxed one, with no thermal motion, so the temperature enters only by the Fermi function. Spin–orbit coupling, localisation beyond the cell, and a real sample's impurities, voids and surfaces are left out.", "known_error": "It narrowly missed our bar on 93 measured amorphous metals with under 40% of Mn, Fe and Co. It was about 10% low on average, and the root-mean-square error of the logarithm was 26% (32% among films), against 53% for one constant. By a split made afterwards, the 71 that are based on transition metals give 21% against 28%, with 83% of clearly different pairs in the right order, where our bar is 85%. All ten that measure over 300 µΩ cm came out at 0.4 to 0.7 of that. Only one of the 93 held nitrogen, and none was a boride or phosphide of an early transition metal.", "at_300_k_microohm_cm": 179.0, "at_other_broadenings_microohm_cm": {"0.05 eV": 181.0, "0.2 eV": 179.0, "0.4 eV": 174.0}, "notes_on_the_results": {"cautions": ["Among the checked alloys that were calculated at 100 to 200 µΩ cm, one constant did as well as this method (22%), so a small difference from another such alloy may not be real."]}}, "density_of_states": {"method": "Our sums over the same levels, in r²SCAN without spin, by our plane-wave PAW DFT code, each broadened by exp(−x²/s²) with s = 0.15 eV, and counting both spins.", "known_error": "It wasn't checked against measurements. A measured Sommerfeld coefficient is larger than the bare one, by the electrons' coupling to vibrations and spins.", "at_the_fermi_level_per_ev_and_atom": 0.82}, "run_times": ["r²SCAN ground state and Kubo–Greenwood sums in our DFT code (100 atoms): 284 s on 16 vCPUs (AMD EPYC)."]}